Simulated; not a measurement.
{"formula": "MnNi14Pt", "space_group": "Amm2", "property": "relaxed structure and formation energy", "method": {"name": "r²SCAN", "program": "dft", "known_error": "On magnetic metals in our tests, it missed measured formation enthalpies by 0.08 eV per atom and volumes by 2% on average. Its competing phases and elements may have used any of our builds. Put on one zero, their energies agreed within 0.13 meV per atom in nine of ten, but about one magnetic run in fifty ended in another state."}, "notes": ["A learned potential took the relaxation's first steps, and DFT finished it. No distortion of lower symmetry was looked for, except any that an order of spins or orbitals brings, so the crystal may be unstable against one.", "The values with spin–orbit coupling rest on a further run, with no atom moved and the spins started along c. All the others leave it out.", "The hull is built from a list of measured and predicted phases of these elements, in the same method. Most of those were relaxed by a learned potential and then loosely by DFT, which in a few left the potential's cell as it was.", "In our tests the cohesive energies of 22 transition metals missed by 0.4 eV per atom on average, and a compound carries its elements' errors in proportion.", "The states at the Fermi level are averaged over about 0.1 eV.", "A label such as Ni1 counts that element's sites, in the structure's order.", "The formation energy is relative to antiferromagnetic δ-Mn (lower in r²SCAN than its usual form), ferromagnetic fcc Ni and fcc Pt.", "Our list of phases has no other structure of this formula, so none was compared.", "r²SCAN can give a metal moments that are too large, or that the real one lacks, and can choose the wrong order."], "structure": {"cell": {"a": 8.174, "b": 5.021, "c": 8.658}, "sites": [["Mn", "2a", 0, 0, 0], ["Ni", "2b", 0.5, 0, 0.1651], ["Ni", "2b", 0.5, 0, 0.6643], ["Ni", "4c", 0.2543, 0, 0.8311], ["Ni", "4c", 0.2544, 0, 0.3284], ["Ni", "4d", 0, 0.2508, 0.249], ["Ni", "4e", 0.5, 0.2519, 0.9132], ["Ni", "8f", 0.258, 0.247, 0.0821], ["Pt", "2a", 0, 0, 0.4983]], "relaxed_in": "r²SCAN", "before_relaxation": {"source": "a calculated one from the Alexandria database", "space_group": "Amm2", "cell": {"a": 8.242, "b": 5.069, "c": 8.748}, "sites": [["Mn", "2a", 0, 0, 0], ["Ni", "2b", 0.5, 0, 0.1651], ["Ni", "2b", 0.5, 0, 0.6655], ["Ni", "4c", 0.2529, 0, 0.8319], ["Ni", "4c", 0.2546, 0, 0.33], ["Ni", "4d", 0, 0.2499, 0.2495], ["Ni", "4e", 0.5, 0.2496, 0.9148], ["Ni", "8f", 0.2567, 0.2476, 0.0833], ["Pt", "2a", 0, 0, 0.4994]]}}, "values": {"formation_energy_eV_per_atom": -0.042, "energy_above_hull_meV_per_atom": 53, "cohesive_energy_eV_per_atom": 4.67, "band_gap_eV": 0.0, "states_at_fermi_level_per_eV_per_atom": 1.01, "unenhanced_sommerfeld_coefficient_mJ_per_K2_per_mol_of_atoms": 2.38, "density_g_per_cm3": 10.02, "volume_Å3_per_atom": 11.1, "magnetic_order": "ferromagnetic", "kind_of_order_is_decided_in_this_method": true, "net_moment_μB_per_formula_unit": 14.18, "formation_energy_with_spin_orbit_eV_per_atom": -0.042, "band_gap_with_spin_orbit_eV": 0.0, "states_at_fermi_level_with_spin_orbit_per_eV_per_atom": 1.02, "dimensions_of_bonding": 3, "is_polar": true, "nearest_neighbours_Å": {"Ni–Ni": 2.44, "Mn–Ni": 2.5, "Ni–Pt": 2.5}, "neighbours": {"Mn": "10 Ni at 2.50 to 2.55 Å and 2 Pt at 2.51 Å [anticuboctahedron]", "Ni1, Ni2 and Ni6": "12 Ni at 2.44 to 2.53 Å [anticuboctahedron]", "Ni3": "11 Ni at 2.47 to 2.53 Å and 1 Mn at 2.54 Å [cuboctahedron]", "Ni4": "11 Ni at 2.46 to 2.54 Å and 1 Pt at 2.55 Å [cuboctahedron]", "Ni5": "2 Mn at 2.50 and 2.51 Å, 2 Pt at 2.50 and 2.51 Å and 8 Ni at 2.50 to 2.56 Å [anticuboctahedron]", "Ni7": "10 Ni at 2.44 to 2.56 Å, 1 Mn at 2.55 Å and 1 Pt at 2.57 Å [cuboctahedron]", "Pt": "10 Ni at 2.50 to 2.57 Å and 2 Mn at 2.51 Å [anticuboctahedron]"}, "lowest_mixture_of_other_formulas": [{"formula": "Ni", "share_of_atoms": 0.875}, {"formula": "MnPt", "space_group": "P4/mmm", "share_of_atoms": 0.125, "formation_energy_eV_per_atom": -0.76, "structure_is_from": "the Materials Project"}], "energy_above_that_mixture_meV_per_atom": 53}, "run_times": {"relaxation_and_ground_state": ["The learned potential PET-OMat, first guess at the structure, which DFT may not use (16 atoms): 15 s on 4 vCPUs (Intel Xeon).", "r²SCAN single point (16 atoms, 48 k-points, spin-polarised): 44 s on 4 vCPUs (Intel Xeon).", "r²SCAN single point, 9 runs (spin-polarised): from 44 s (16 atoms, 256 k-points, light settings) to 13 min (64 atoms, 120 k-points) on 16 vCPUs (Intel Xeon), summing to 42 min.", "r²SCAN relaxation, 4 runs (spin-polarised): from 82 s (16 atoms, 240 k-points, 5 steps) to 9.3 min (64 atoms, 60 k-points, 5 steps) on 16 vCPUs (Intel Xeon), summing to 22 min.", "r²SCAN single point, 2 runs (32 atoms, 128 k-points, spin-polarised, light settings): 5.8 to 22 min each on 16 vCPUs (Intel Xeon).", "r²SCAN single point with band energies (16 atoms, 1,200 k-points, bands at 219 k-points, spin-polarised): 4.7 min on 16 vCPUs (Intel Xeon).", "r²SCAN single point with density of states (16 atoms, 108 k-points, 864-point k-mesh for the density of states, spin-polarised): 71 s on 16 vCPUs (Intel Xeon).", "r²SCAN+SOC single point with density of states (16 atoms, 108 k-points, 864-point k-mesh for the density of states): 2.7 min on 16 vCPUs (Intel Xeon).", "Together these used 27 vCPU-hours."]}}